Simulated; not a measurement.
{"formula": "SrZrSb2", "space_group": "R-3m", "property": "relaxed structure and formation energy", "method": {"name": "r²SCAN+rVV10", "program": "dft"}, "notes": ["A learned potential took the relaxation's first steps, and DFT finished it. No distortion of lower symmetry was looked for, except any that an order of spins or orbitals brings, so the crystal may be unstable against one.", "The values with spin–orbit coupling rest on a further run, with no atom moved. All the others leave it out.", "The hull is built from a list of measured and predicted phases of these elements, in the same method. Most of those were relaxed by a learned potential and then loosely by DFT, which in a few left the potential's cell as it was.", "In our tests the cohesive energies of 22 transition metals missed by 0.4 eV per atom on average, and a compound carries its elements' errors in proportion.", "The states at the Fermi level are averaged over about 0.1 eV.", "Our list of phases has no other structure of this formula, so none was compared."], "structure": {"cell": {"a": 4.283, "c": 22.653}, "sites": [["Sr", "3a", 0, 0, 0], ["Zr", "3b", 0, 0, 0.5], ["Sb", "6c", 0, 0, 0.2384]], "relaxed_in": "r²SCAN+rVV10", "before_relaxation": {"source": "a calculated one from the Alexandria database", "space_group": "R-3m", "cell": {"a": 4.297, "c": 22.869}, "sites": [["Sr", "3a", 0, 0, 0], ["Zr", "3b", 0, 0, 0.5], ["Sb", "6c", 0, 0, 0.238]]}}, "values": {"formation_energy_eV_per_atom": -1.014, "energy_above_hull_meV_per_atom": 0, "cohesive_energy_eV_per_atom": 4.39, "band_gap_eV": 0.0, "states_at_fermi_level_per_eV_per_atom": 0.19, "unenhanced_sommerfeld_coefficient_mJ_per_K2_per_mol_of_atoms": 0.45, "density_g_per_cm3": 5.85, "volume_Å3_per_atom": 29.99, "magnetic_order": "none", "formation_energy_with_spin_orbit_eV_per_atom": -1.018, "band_gap_with_spin_orbit_eV": 0.0, "states_at_fermi_level_with_spin_orbit_per_eV_per_atom": 0.19, "dimensions_of_bonding": 3, "is_polar": false, "nearest_neighbours_Å": {"Zr–Sb": 2.96, "Sr–Sb": 3.28}, "neighbours": {"Sr": "6 Sb at 3.28 Å [octahedron, angles 82 to 98°]", "Zr": "6 Sb at 2.96 Å [octahedron]", "Sb": "3 Zr at 2.96 Å and 3 Sr at 3.28 Å"}, "lowest_mixture_of_other_formulas": [{"formula": "SrSb", "space_group": "P-62m", "share_of_atoms": 0.5, "formation_energy_eV_per_atom": -1.161, "structure_is_by_analogy": true}, {"formula": "ZrSb", "space_group": "P2_13", "share_of_atoms": 0.5, "formation_energy_eV_per_atom": -0.836, "structure_is_from": "the Materials Project"}], "energy_above_that_mixture_meV_per_atom": -15}, "notes_on_the_results": {"notes": ["The formation energy is relative to fcc Sr (ferromagnetic in r²SCAN+rVV10, unlike the real metal; the moments lower that metal by about 8 meV per Sr atom), ω-Zr (lower in r²SCAN+rVV10 than its usual form) and rhombohedral Sb.", "The relaxed crystal is itself among the listed phases, one from Alexandria.", "No moments survive from a start with parallel spins.", "Its electrons could fill whole bands, but these overlap the next by at least 0.93 eV."], "on_the_method": {"known_error": "On compounds with a large volume per atom in our tests, it missed measured formation enthalpies by 0.06 eV per atom and volumes by 1.7% on average. Its competing phases and elements may have used any of our builds. Put on one zero, their energies agreed within 0.13 meV per atom in nine of ten, but about one magnetic run in fifty ended in another state."}}, "run_times": {"relaxation_and_ground_state": ["The learned potential PET-MAD, first guess at the structure, which DFT may not use (4 atoms): 10 s on 4 vCPUs (AMD EPYC).", "r²SCAN+rVV10 single point, 3 runs (4 atoms): from 5 s (256 k-points, light settings) to 7 s (256 k-points, spin-polarised, light settings) on 4 vCPUs (AMD EPYC), summing to 19 s.", "r²SCAN+rVV10 relaxation (4 atoms, 392 k-points, 4 steps): 13 s on 4 vCPUs (AMD EPYC).", "r²SCAN+rVV10 relaxation (4 atoms, 2,048 k-points, 4 steps): 16 s on 16 vCPUs (AMD EPYC).", "r²SCAN+rVV10 single point with band energies (4 atoms, 400 k-points, bands at 229 k-points): 12 s on 4 vCPUs (AMD EPYC).", "r²SCAN+rVV10 single point with density of states (4 atoms, 1,323 k-points): 11 s on 16 vCPUs (AMD EPYC).", "r²SCAN+rVV10+SOC single point with density of states (4 atoms, 1,323 k-points): 16 s on 16 vCPUs (AMD EPYC).", "Together these used 15 vCPU-minutes."]}}